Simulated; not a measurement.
{"formula": "HfS2", "space_group": "P-3m1", "property": "point defect", "of": {"defect": "interstitial H"}, "method": {"name": "r²SCAN+rVV10 supercell at one k-point, searched from several starting structures in PBEsol, corrected for its size, and set against HSE06's band edges, with the energies of the states that are stable or nearly so from a larger supercell of 108 atoms", "program": "VASP 6.6.1, with our DFT code for the band edges and the permittivity, and pydefect 0.10.1 for the correction", "known_error": "Hydrogen's levels were 0.07 eV from measured ones on average in eight semiconductors; formation energies were 0.5 eV off for Schottky and Frenkel pairs, nearly all in halides, and a like calculation of neutral oxygen vacancies was 0.8 eV off; those tests had no larger supercell."}, "notes": ["Charges from +1 to −1 were calculated, in a supercell of 54 atoms whose images lie 10.9 Å apart. There, at one mean-value k-point, away from Γ, VASP relaxed 13 defect structures with PBEsol, and then, with r²SCAN+rVV10, the best at each charge that the defect held. A relaxation stops, often at its first step in the second functional, once it is predicted to gain under 4 meV more in the first or 8 meV in the second, and that gain is counted. One that runs out of steps may have up to 50 meV left. The size correction (after Kumagai and Oba) uses a static permittivity of 5 to 36 by axis.", "H₂ is taken as no richer than at 1000 K and 1 bar, and all else is at 0 K. Steam and hydrogen's other gaseous compounds are counted only as solids at 0 K, so in a crystal that hydrogen reduces easily the true formation energy is higher.", "Only the nearest neighbours are listed, so longer bonds may be left out.", "The remaining notes are on the crystal's structure and ground state.", "The gap in r²SCAN+rVV10 is typically 20 to 30% too narrow, by our tests."], "caution": "The crystal's structure or ground state is in some doubt; see the notes after the results.", "values": {"host_band_gap_eV": 1.86, "stable_charges": [1, -1], "transition_levels": [{"charges": "+1/-1", "above_valence_band_eV": 1.6, "below_conduction_band_eV": 0.25}], "formation_energy_with_fermi_level_at_valence_band_top_eV": {"+1": 0.04, "-1": 3.25}, "formation_energy_with_fermi_level_in_mid_gap_eV": 0.97, "growth_for_these_energies": {"favours_the_defect": "most", "chemical_potentials_from_elements_at_0_K_eV": {"H": -0.71}, "in_equilibrium_with": ["H₂ gas at 1000 K and 1 bar"]}}, "structure": {"cell": {"a": 3.63, "c": 5.88}, "sites": [["Hf", "1a", 0, 0, 0], ["S", "2d", "1/3", "2/3", 0.2445]], "relaxed_in": "r²SCAN+rVV10", "starting_structure": "a calculated one from the Materials Project"}, "ground_state": {"method": "r²SCAN+rVV10", "program": "our DFT code", "energy_above_hull_meV_per_atom": 0, "magnetic_order": "none"}, "notes_on_the_results": {"notes": ["Aligned by the mean electrostatic potential, HSE06's valence-band top lies 0.30 eV below r²SCAN+rVV10's, and its conduction-band bottom 0.20 eV above r²SCAN+rVV10's, whose gap is 1.35 eV with the supercell's settings. These values leave out spin–orbit coupling, which hardly changes the ground state's gap. Unless it is said below, a deep level stays put while those edges move, so its depth changes by that edge's shift.", "With r²SCAN+rVV10, VASP also relaxed the states that are stable or nearly so in a larger supercell, of 108 atoms whose images lie 13.9 Å apart, and corrected them likewise. That changed their energies by +0.03 eV at +1, +0.01 eV at 0 and −0.11 eV at −1. The results include those changes, while the structures and any other state's energy are the first cell's. Counting from the valence-band top, the first cell alone gave (+1/−1) at 1.67 eV.", "The level (+1/−1) takes more than one electron at once (negative U), and there the charge 0 lies 0.23 eV higher by a hydrogen-like estimate.", "At a charge of +1, it has 1 S at 1.34 Å. At a charge of −1, it has 3 Hf at 2.01 to 2.04 Å and 4 S at 2.34 to 2.42 Å.", "The remaining notes are on the crystal's structure and ground state.", "Only estimates put some other structures of this formula higher, so one may still be lower. They rest on stored DFT results in our DFT code's r²SCAN, shifted by a fit to the scale of our DFT code's r²SCAN+rVV10. Only the shift depends on structures that a learned potential relaxed."]}, "run_times": {"this_property": ["Our DFT code, r²SCAN single point, 2 runs (3 atoms): 3 s (196 k-points) and 5 s (700 k-points) on 4 vCPUs (AMD EPYC).", "Our DFT code, r²SCAN single point with band energies, 3 runs (3 atoms): from 4 s (320 k-points, bands at 4 k-points) to 6 s (196 k-points, bands at 119 k-points) on 4 vCPUs (AMD EPYC), summing to 15 s.", "Our DFT code, HSE06 single point with band energies (3 atoms, 288 k-points, bands at 4 k-points): 27 s on 16 vCPUs (AMD EPYC).", "Our DFT code, r²SCAN DFPT Γ-point phonons, permittivity and Born charges with their ground state (3 atoms, 288 k-points, 288-point k-mesh for the density and further k-points of its own for the field's response): 22 s on 4 vCPUs (AMD EPYC).", "pydefect, finite-size charge corrections, 16 runs: 2 to 3 s each on 4 vCPUs, summing to 46 s.", "Its runs, timed or not, include those on the perfect crystal, and any on an element, but not those behind its hull of competing phases."]}}